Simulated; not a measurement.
{"formula": "BiRuTe", "space_group": "P2_1/c", "property": "refractive index and optical absorption", "method": {"name": "r²SCAN by independent particles, moved to HSE06's gap, without excitons, local fields, phonons or spin–orbit coupling", "program": "dft", "known_error": "In our tests on 54 crystals with direct gaps over 1.2 eV, it missed the refractive index measured below the gap by 3% on average, while Abbe numbers were about a quarter too high, and absorption near the edge was often only half the measured."}, "notes": ["If p, d or f levels of Bi and Te form a band edge, spin–orbit coupling mixes them, which can brighten a weak or forbidden transition, though not one that parity forbids, and can shrink the spread between polarisations.", "The onsets share the error of HSE06's gap. In our tests on 13 compounds of Ru, Rh or Os without moments, to which it gave under 2.3 eV, HSE06's gap was always wider than the measured one, by 0.35 eV on average.", "Coordinates of k are in the reciprocal axes of the conventional cell.", "The remaining notes are on the crystal's structure and ground state.", "Without spin–orbit coupling, the gap in r²SCAN of a compound of Pb, Bi or Po can be far wider than the real one, as it is in PbTe and Bi₂Te₃."], "caution": "Some of these results are doubtful; see the notes after them.", "structure": {"cell": {"a": 6.806, "b": 6.679, "c": 6.845, "beta": 114.38}, "sites": [["Bi", "4e", 0.1407, 0.143, 0.3797], ["Ru", "4e", 0.286, 0.5067, 0.2963], ["Te", "4e", 0.349, 0.6363, 0.6758]], "relaxed_in": "r²SCAN", "starting_structure": "a calculated one, made by putting other elements into a structure from the Materials Project or the Crystallography Open Database and relaxing it with the learned potential PET-OMat"}, "values": {"refractive_index_at_long_wavelengths": 4.71, "electronic_permittivity": 22.2, "refractive_index_at_589_nm": 5.11, "refractive_index_at_589_nm_by_polarisation": {"at 44° from c": 4.49, "along b": 4.92, "at 20° from a": 5.85}, "birefringence_at_long_wavelengths": 0.33, "birefringence_at_589_nm": 1.363, "abbe_number": null, "onset_of_direct_absorption_at_1_per_μm_eV": 1.06, "onset_above_band_gap_eV": 0.24, "onset_of_direct_absorption_at_10_per_μm_eV": 1.3, "direct_absorption_at_589_nm_per_μm": 36, "efficiency_of_an_ideal_solar_cell_0.5_μm_thick_by_direct_absorption_percent": 22.3}, "ground_state": {"method": "r²SCAN", "program": "dft", "energy_above_hull_meV_per_atom": 0, "magnetic_order": "none"}, "notes_on_the_results": {"notes": ["Every transition is moved up by 0.33 eV, which makes the least direct gap 1.02 eV, as in HSE06. The band gap in HSE06 is 0.82 eV, and without phonons nothing is absorbed between the two.", "The transition across r²SCAN's least direct gap, at a point near k = (0.4, 0.47, −0.56), is weak: its Kane energy 2|p|²/m is 0.38 eV, as a mean over polarisations. That is summed over the 2 transitions within about 0.03 eV of the lowest. The first transition at that point whose mean Kane energy is 1 eV or more lies 0.64 eV higher.", "Some polarisation reaches 1 per μm at 1.03 eV, and at 1.12 eV all of them do, a spread of 0.08 eV. The first polarisation lies at 14° from a and the last at 3° from c, 76° apart.", "Up to 8 eV, the mean ε₂, smoothed, has a peak of 28 at 2.8 eV.", "Light of 589 nm lies above the direct gap, so the index there is the real part of a complex one, which we haven't tested and which can change fast with the wavelength. The mean index doesn't rise from 656 nm to 486, where it is 5.11 and 5.05, so it has no Abbe number.", "Sunlight (AM1.5G) offers 53.4 mA/cm² above the band gap of 0.82 eV, of which a film 500 nm thick on a mirror, with no reflection at its front, absorbs 45.7 by direct transitions. With only the radiative loss of a perfect absorber with that gap, a film's efficiency would be 22.3%.", "Spin–orbit coupling, which is left out, narrows the least direct gap by 0.18 eV, and may move the onsets by as much."]}, "run_times": {"this_property": ["HSE06 single point with band energies (12 atoms, 56 k-points, bands at 11 k-points): 57 s on 16 vCPUs (AMD EPYC).", "HSE06 single point (12 atoms, 56 k-points): 3.2 min on 16 vCPUs (AMD EPYC).", "r²SCAN single point with independent-particle optics, 2 runs (12 atoms, 120 k-points): 38 s (1 k-point for the optics, 38 empty bands) and 33 min (73 empty bands) on 4 vCPUs (AMD EPYC).", "Together these used 3.4 vCPU-hours."]}}